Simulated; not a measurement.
{"formula": "AmPO4", "space_group": "P2_1/c", "property": "refractive index and optical absorption", "method": {"name": "r²SCAN by independent particles, moved to HSE06's gap, without excitons, local fields, phonons or spin–orbit coupling", "program": "dft", "known_error": "We have no test on magnets, and in our tests on 54 other crystals with direct gaps over 1.2 eV, it missed the refractive index measured below the gap by 3% on average."}, "notes": ["Spin–orbit coupling, which is left out, splits a partly filled f shell, and may change the gap and this spectrum markedly.", "The onsets share the error of HSE06's gap. We have no test on such magnets, and in our tests on four magnetic dioxides of actinides HSE06 missed the measured gap by 0.3 eV on average.", "The remaining notes are on the crystal's structure and ground state.", "Nearly all the compounds of Am from which the hull is built are copies of like elements' compounds, so a missing competing phase is likelier than usual.", "A partly filled 5f shell has several states in r²SCAN, and a calculation can end in one that is up to 0.1 eV per atom above the lowest, with another gap and another ranking of the magnetic orders. In our tests against measurement, r²SCAN bound trivalent americium too weakly, by about 0.8 eV for each Am atom, and tetravalent by 0.4. So it can make americium divalent where it really isn't.", "The ground state's moments on americium are the spins alone, without the orbital moments that spin–orbit coupling brings. In trivalent americium, the usual kind, the orbital moment cancels the spin, so americium may really have no moment.", "r²SCAN puts the filled 5f levels of americium too high and the empty ones too low, so the real gap may be much wider than r²SCAN's, as it was by 1.5 to 2 eV in our tests of three dioxides.", "With spin–orbit coupling a gap in r²SCAN is usually too narrow, so it needn't be nearer the real one than the gap without.", "r²SCAN can choose the wrong magnetic order, or give one to a crystal that really has none."], "caution": "Some of these results are doubtful; see the notes after them.", "values": {"refractive_index_at_long_wavelengths": 1.83, "electronic_permittivity": 3.35, "refractive_index_at_589_nm": 1.86, "refractive_index_at_589_nm_by_polarisation": {"along b": 1.84, "at 60° from c": 1.86, "at 24° from a": 1.89}, "birefringence_at_long_wavelengths": 0.045, "birefringence_at_589_nm": 0.049, "abbe_number": 28, "onset_of_direct_absorption_at_1_per_μm_eV": 3.39, "onset_above_band_gap_eV": 0.06, "onset_of_direct_absorption_at_10_per_μm_eV": 3.46, "direct_absorption_at_589_nm_per_μm": 0, "efficiency_of_an_ideal_solar_cell_0.5_μm_thick_by_direct_absorption_percent": 1.6}, "structure": {"cell": {"a": 6.418, "b": 6.992, "c": 8.148, "beta": 126.73}, "sites": [["Am", "4e", 0.1814, 0.1616, 0.2775], ["P", "4e", 0.3109, 0.6644, 0.197], ["O", "4e", 0.1204, 0.6643, 0.6177], ["O", "4e", 0.1937, 0.5088, 0.2525], ["O", "4e", 0.3362, 0.6053, 0.0277], ["O", "4e", 0.409, 0.2158, 0.1231]], "relaxed_in": "r²SCAN", "starting_structure": "a guess, made by putting other elements into another crystal's structure, with its cell estimated from like compounds, by learned potentials and a fit to DFT's volumes"}, "ground_state": {"method": "r²SCAN", "program": "dft", "energy_above_hull_meV_per_atom": 0, "magnetic_order": "ferromagnetic", "kind_of_order_is_decided_in_this_method": false}, "notes_on_the_results": {"notes": ["Every transition is moved up by 2.76 eV, which makes the least direct gap 3.39 eV, as in HSE06. The band gap in HSE06 is 3.34 eV, and without phonons nothing is absorbed between the two.", "The transition across r²SCAN's least direct gap, at Γ, is forbidden or nearly so: its Kane energy 2|p|²/m is under 0.01 eV. No transition at that point up to 3.0 eV higher has a mean Kane energy of 1 eV. But absorption is strong just above that gap, so the transition across the least direct gap doesn't describe the edge.", "The polarisations' onsets lie close together: their spread, from where one reaches 1 per μm to where all do, is 0.02 eV.", "Up to 10 eV, the mean ε₂, smoothed by 0.1 eV, has peaks of 1.5 at 3.6 eV, 0.41 at 4.2 eV, 0.57 at 5.8 eV and 2.3 at 9.1 eV.", "The shift exceeds the gap that it corrects, so the strength of the absorption near the edge is uncertain. Where that absorption is strong, the index is uncertain too, even at long wavelengths. In a magnet one shift for all transitions is crude, and those within an ion's own shell, which colour many such crystals, are missing. With Am, spin–orbit coupling could lower the edge by anything from almost nothing to about 1.2 eV, and no value from this spectrum is corrected for that. If p, d or f levels of Am form a band edge, spin–orbit coupling mixes them, which can brighten a weak or forbidden transition, though not one that parity forbids. r²SCAN misplaces the f levels of Am, so the transitions from or to them are unreliable.", "The remaining notes are on the crystal's structure and ground state.", "The magnetic order is undecided, since the lowest states are too close to rank with confidence."]}, "run_times": {"this_property": ["HSE06 single point with band energies, 2 runs (24 atoms, 24 k-points, bands at 8 k-points, spin-polarised): 8.1 to 13 min each on 16 vCPUs (Intel Xeon).", "PBEsol+U single point, 2 runs (24 atoms, 12 k-points, spin-polarised): 25 to 47 s each on 4 vCPUs (Intel Xeon).", "PBEsol+U search for the lowest filling of the orbitals (24 atoms, 12 k-points, spin-polarised, light settings): 2.3 min on 4 vCPUs (Intel Xeon).", "r²SCAN single point with independent-particle optics, 2 runs (24 atoms, 144 k-points, spin-polarised): 2.2 min (1 k-point for the optics, 79 empty bands) and 22 min (114 empty bands, k·p interpolation between the k-points) on 16 vCPUs (Intel Xeon).", "Together these used 12 vCPU-hours."]}}